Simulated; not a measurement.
{"material": "amorphous SiO₂/largely crystalline HfO₂ with an oxide layer of 50% Dy and 50% Zr, at 3.6×10¹⁴ cations/cm²", "family": "thinner and thicker dipole layers between amorphous silica and largely crystalline hafnia", "design": {"dopant": "Dy", "codopant": "Zr", "share": 50, "cations": 4}, "added_cations_1e14_per_cm2": {"Dy": 1.81, "Zr": 1.81}, "method": "Learned potentials made this structure. NEP89 quenched the two films, and PET-MAD relaxed them, and then, with every mass set to 25 u, melted the middle of the stack at 5000 K, held it at 3200 K for 4.5 ps, cooled it to 1400 K in 9 ps and then to 100 K, and relaxed it. r²SCAN in our DFT code at 500 eV (PAW, Γ point, dipole correction) then relaxed it for up to 12 steps, towards 0.12 eV/Å. Atoms tagged 0 stayed where the potentials put them, and those tagged 2 moved as one body. The undoped stacks' and crystalline oxides' values were calculated beforehand in our DFT code, with the same PAW files. A threshold shift is the vacuum step of a blank, which is the same stack with a layer of HfO₂, less this stack's. The learned potential is poor for open 4f shells, so it melted Y in place of Dy, and only the DFT relaxation tells the two apart. There Dy is trivalent, with its 4f electrons held in the core, so their levels are left out of the gap. The blank's layer has as many cations as this one. What HSE06 adds to the blank is taken from a blank with eight. No cell was tested for whether bonds still join the silica to the hafnia.", "check_against_measurements": "At this dose the method failed its check. With La, Al and Y, mean shifts from the blank were 0.165 V off, where predicting no shift gives 0.166, though the three came out in the measured order. From the stack with no layer, which wasn't the check's zero, they were 0.05 V off. The measured values were interpolated or scaled from other doses, and the other elements and quantities are unchecked at this one. Measured with Dy alone, in other stacks: about −0.25 V from a 1 nm cap, of which an unknown share reached the interface (Van Elshocht et al., Journal of Vacuum Science and Technology B 27, 209, 2009). No measured shift was compared for Zr.", "limits": "There is no silicon channel, gate metal or fixed charge, and the layer was put at the interface by hand. The potentials have no explicit long-range electrostatics. PET-MAD's energies favour large dipoles more than r²SCAN's do, so it probably exaggerates differences between layers. The slab's free faces can set its gap. The melt's height is fixed by an assumed volume for each oxide, which the added thickness mostly repeats.", "note": "This is one small glass. Its step scatters from glass to glass by 0.6 to 1.2 V, depending on the layer, so only the mean of many is a prediction. A state's shares are as our DFT code divides it among the atoms, and another division would give other shares.", "caution": "Some of these results are doubtful; see the notes after them.", "zero_of_the_shifts": "The blank only adds HfO₂ to HfO₂, which should shift nothing, yet its vacuum step lies 0.21 ± 0.05 V from that of the stack with no layer, for an unknown cause. So the zero of these shifts is unsure by about that much, and those from the blank were mostly more negative than the measured ones. This layer's mean shift is negative from the blank and positive from the stack with no layer, so the calculation doesn't show which way it moves a threshold.", "threshold_shift_of_all_cells_V": {"mean": -0.064, "standard_error": 0.065, "cells": 128, "mean_from_the_stack_with_no_layer": 0.15}, "r2SCAN": {"vacuum_step_hafnia_less_silica_eV": -2.42, "slab_gap_eV": 3.989, "highest_filled_state_shares": {"O": 0.94, "Si": 0.03, "Hf": 0.0, "Dy": 0.02, "Zr": 0.0}, "lowest_empty_state_shares": {"O": 0.39, "Si": 0.0, "Hf": 0.6, "Dy": 0.0, "Zr": 0.01}, "threshold_shift_V": -0.055, "largest_force_left_eV_per_angstrom": 0.078, "dopants": {"Dy": {"effective_coordination_number": 4.46, "oxygen_bond_angstrom": 2.223, "share_of_its_oxygens_on_Si": 0.44, "share_of_its_oxygens_on_Hf": 0.56}, "Zr": {"effective_coordination_number": 5.28, "oxygen_bond_angstrom": 2.082, "share_of_its_oxygens_on_Si": 0.4, "share_of_its_oxygens_on_Hf": 0.5}}, "Si_O_Si_bridges": 42, "oxygens_on_one_Si": 12, "O_O_bonds": 0}, "structure_from_the_learned_potentials": {"cell_angstrom": [10.5, 10.5, 28.0], "elements": "O O O O O O Si Si Si O O O Si O Si Si Si Si O O O O O Si O O O Si O O Si O O O Si O O O Si O O Si O O O O O Si Si O Si O O O O O Si O O Si O Si O Si Si Si O O Si O O O O Hf Hf O Hf Hf O O Hf O O O Hf O O O O O O O Hf O Hf O O O O O Hf Hf O O O Hf Hf Hf O Hf O Hf O O O Hf O Hf O O O O O Hf O O O O O Hf O O Hf O Hf O O O Hf O O Hf Hf O O O Dy Zr O O O Dy O Zr O", "tags": "11001100000011010001100001110101101101101100000100001011100001010101011112222112122221212122212121222122211211112112121221211112221211111111221211111111111", "positions_angstrom": [[8.241, 4.757, 12.037], [3.973, 8.035, 10.422], [2.245, 6.961, 6.0], [9.739, 0.756, 5.214], [0.608, 1.152, 11.06], [6.62, 10.378, 10.467], [4.377, 3.445, 6.782], [8.325, 4.834, 6.562], [2.793, 5.748, 6.929], [3.972, 4.904, 6.15], [1.731, 2.239, 8.852], [9.006, 8.667, 5.541], [2.825, 8.745, 15.424], [4.882, 9.751, 12.311], [6.05, 4.673, 8.79], [6.168, 0.273, 11.991], [5.438, 9.182, 6.618], [8.047, 7.608, 6.339], [8.058, 1.578, 6.985], [1.607, 3.545, 11.202], [2.315, 9.701, 11.757], [2.16, 9.079, 7.751], [0.265, 2.458, 6.79], [9.608, 6.411, 8.573], [4.755, 3.789, 8.342], [4.06, 3.938, 11.998], [4.21, 8.205, 14.682], [0.773, 10.054, 11.328], [3.973, 8.956, 5.943], [7.236, 4.075, 9.763], [6.451, 1.424, 6.862], [7.232, 10.463, 13.115], [4.938, 6.367, 12.993], [10.213, 9.863, 7.421], [8.666, 4.422, 10.505], [9.788, 3.258, 10.146], [1.187, 9.284, 5.343], [5.4, 5.916, 9.643], [2.598, 4.614, 11.864], [9.506, 5.06, 7.675], [9.315, 5.883, 10.057], [4.506, 6.572, 14.534], [5.422, 9.258, 8.261], [1.712, 4.614, 7.4], [3.032, 2.526, 6.668], [6.487, 8.022, 6.212], [5.645, 2.652, 6.15], [3.881, 6.556, 9.781], [9.346, 2.083, 6.124], [3.34, 6.514, 8.241], [2.411, 8.58, 6.215], [6.914, 4.845, 7.409], [7.779, 7.403, 13.702], [8.411, 7.38, 7.948], [0.513, 9.395, 9.875], [10.364, 9.397, 12.445], [0.79, 2.538, 10.262], [0.404, 7.352, 8.344], [8.251, 6.157, 5.625], [1.647, 2.975, 7.423], [6.047, 0.08, 6.058], [3.767, 9.475, 11.136], [5.942, 1.275, 8.395], [4.99, 2.969, 12.904], [10.173, 9.781, 5.8], [5.522, 0.01, 9.277], [8.738, 3.546, 5.64], [4.07, 0.11, 9.998], [0.667, 8.96, 8.365], [5.673, 1.822, 11.987], [3.929, 2.29, 13.923], [2.839, 5.789, 10.766], [9.251, 3.812, 18.856], [2.132, 4.356, 21.254], [9.13, 4.35, 21.26], [0.381, 0.215, 20.962], [0.386, 6.94, 22.355], [7.25, 7.797, 18.612], [5.759, 4.199, 19.053], [7.384, 5.465, 20.975], [9.096, 10.212, 17.175], [7.384, 0.216, 20.969], [5.635, 5.796, 22.786], [0.365, 2.936, 20.771], [3.882, 1.687, 22.355], [3.434, 5.778, 15.484], [2.131, 0.547, 22.772], [1.858, 5.09, 13.289], [5.629, 2.984, 22.74], [2.094, 9.328, 19.188], [2.141, 8.24, 22.718], [3.9, 8.189, 20.767], [0.377, 1.688, 22.354], [5.237, 6.702, 18.277], [3.89, 6.942, 22.355], [0.408, 9.148, 17.172], [9.136, 8.237, 22.732], [0.576, 4.415, 16.78], [2.136, 5.8, 22.778], [2.124, 2.986, 22.721], [5.636, 9.601, 21.251], [1.826, 0.187, 17.599], [9.132, 0.542, 22.78], [3.885, 0.216, 20.96], [5.64, 8.238, 22.73], [7.321, 2.862, 18.662], [5.855, 0.148, 17.721], [5.635, 4.351, 21.263], [2.009, 6.724, 18.619], [3.78, 2.543, 18.704], [2.318, 4.038, 19.106], [0.437, 7.896, 18.747], [5.627, 0.541, 22.778], [7.147, 9.089, 17.096], [8.86, 9.67, 15.298], [7.38, 1.688, 22.362], [5.681, 1.653, 19.076], [9.131, 9.601, 21.253], [3.88, 0.641, 17.716], [9.139, 5.794, 22.784], [3.89, 2.937, 20.774], [9.936, 6.173, 15.358], [3.888, 5.464, 20.97], [3.812, 1.605, 15.696], [1.606, 7.732, 14.947], [3.23, 8.632, 16.991], [9.463, 6.599, 18.527], [9.123, 2.985, 22.738], [7.378, 2.934, 20.777], [2.134, 9.606, 21.247], [8.98, 9.18, 19.021], [0.382, 5.462, 20.969], [3.637, 7.788, 18.732], [6.097, 3.853, 13.683], [0.747, 3.001, 18.383], [10.44, 1.18, 17.623], [2.017, 1.513, 19.172], [5.598, 9.159, 19.117], [1.412, 5.599, 15.159], [7.691, 1.142, 17.647], [0.38, 8.187, 20.769], [7.388, 6.942, 22.362], [9.147, 5.25, 17.081], [7.39, 8.186, 20.772], [2.186, 2.218, 16.807], [7.421, 6.344, 17.271], [6.677, 9.196, 14.652], [6.863, 5.664, 13.187], [7.472, 3.938, 16.914], [2.5, 10.356, 15.399], [5.468, 0.361, 15.734], [9.838, 8.219, 14.084], [4.627, 3.222, 16.854], [5.705, 5.075, 17.058], [5.913, 6.154, 15.262]]}, "structure_after_r2SCAN": {"cell_angstrom": [10.5, 10.5, 28.0], "elements": "O O O O O O Si Si Si O O O Si O Si Si Si Si O O O O O Si O O O Si O O Si O O O Si O O O Si O O Si O O O O O Si Si O Si O O O O O Si O O Si O Si O Si Si Si O O Si O O O O Hf Hf O Hf Hf O O Hf O O O Hf O O O O O O O Hf O Hf O O O O O Hf Hf O O O Hf Hf Hf O Hf O Hf O O O Hf O Hf O O O O O Hf O O O O O Hf O O Hf O Hf O O O Hf O O Hf Hf O O O Dy Zr O O O Dy O Zr O", "tags": "11001100000011010001100001110101101101101100000100001011100001010101011112222112122221212122212121222122211211112112121221211112221211111111221211111111111", "positions_angstrom": [[8.547, 4.46, 12.003], [3.95, 8.018, 10.412], [2.245, 6.961, 6.0], [9.739, 0.756, 5.214], [0.627, 1.13, 11.092], [6.694, 10.238, 10.396], [4.377, 3.445, 6.782], [8.325, 4.834, 6.562], [2.793, 5.748, 6.929], [3.972, 4.904, 6.15], [1.731, 2.239, 8.852], [9.006, 8.667, 5.541], [3.351, 8.433, 15.359], [4.959, 9.679, 12.271], [6.05, 4.673, 8.79], [6.317, 0.084, 11.947], [5.438, 9.182, 6.618], [8.047, 7.608, 6.339], [8.058, 1.578, 6.985], [1.689, 3.48, 11.182], [2.385, 9.73, 11.753], [2.16, 9.079, 7.751], [0.265, 2.458, 6.79], [9.608, 6.411, 8.573], [4.755, 3.789, 8.342], [4.24, 3.726, 11.945], [4.735, 7.938, 14.61], [0.836, 10.033, 11.329], [3.973, 8.956, 5.943], [7.252, 4.082, 9.776], [6.451, 1.424, 6.862], [7.421, 10.164, 12.994], [5.407, 6.147, 12.916], [10.213, 9.863, 7.421], [8.756, 4.326, 10.408], [9.87, 3.199, 9.994], [1.187, 9.284, 5.343], [5.452, 5.952, 9.595], [2.797, 4.445, 11.813], [9.506, 5.06, 7.675], [9.332, 5.846, 10.052], [4.987, 6.305, 14.468], [5.422, 9.258, 8.261], [1.712, 4.614, 7.4], [3.032, 2.526, 6.668], [6.487, 8.022, 6.212], [5.645, 2.652, 6.15], [3.929, 6.544, 9.76], [9.346, 2.083, 6.124], [3.34, 6.514, 8.241], [2.411, 8.58, 6.215], [6.914, 4.845, 7.409], [8.318, 7.095, 13.675], [8.411, 7.38, 7.948], [0.55, 9.4, 9.874], [10.493, 9.292, 12.448], [0.84, 2.488, 10.246], [0.404, 7.352, 8.344], [8.251, 6.157, 5.625], [1.647, 2.975, 7.423], [6.047, 0.08, 6.058], [3.822, 9.47, 11.117], [5.942, 1.275, 8.395], [5.222, 2.804, 12.854], [10.173, 9.781, 5.8], [5.564, -0.004, 9.267], [8.738, 3.546, 5.64], [4.129, 0.127, 10.01], [0.667, 8.96, 8.365], [5.94, 1.668, 11.965], [4.223, 2.089, 13.912], [3.01, 5.681, 10.788], [9.802, 3.4, 18.802], [2.709, 3.895, 21.162], [9.706, 3.889, 21.168], [0.957, -0.246, 20.871], [0.962, 6.479, 22.264], [7.826, 7.388, 18.517], [6.325, 3.791, 18.963], [7.96, 5.004, 20.884], [9.666, 9.831, 17.092], [7.96, -0.245, 20.878], [6.212, 5.335, 22.695], [0.942, 2.475, 20.68], [4.458, 1.226, 22.264], [3.924, 5.485, 15.39], [2.707, 0.086, 22.681], [2.16, 4.888, 13.287], [6.206, 2.523, 22.648], [2.65, 8.881, 19.106], [2.717, 7.779, 22.627], [4.476, 7.728, 20.675], [0.954, 1.227, 22.263], [5.785, 6.288, 18.188], [4.467, 6.481, 22.263], [0.96, 8.749, 17.085], [9.713, 7.776, 22.641], [1.101, 4.019, 16.723], [2.713, 5.339, 22.687], [2.701, 2.525, 22.63], [6.213, 9.14, 21.159], [2.406, -0.213, 17.548], [9.709, 0.081, 22.688], [4.462, -0.245, 20.869], [6.217, 7.777, 22.638], [7.876, 2.458, 18.57], [6.413, -0.254, 17.649], [6.212, 3.89, 21.171], [2.547, 6.322, 18.396], [4.34, 2.149, 18.613], [2.88, 3.629, 19.034], [0.978, 7.483, 18.644], [6.204, 0.08, 22.686], [7.723, 8.693, 17.015], [9.379, 9.358, 15.202], [7.956, 1.227, 22.27], [6.248, 1.25, 18.987], [9.708, 9.14, 21.161], [4.444, 0.252, 17.65], [9.715, 5.333, 22.692], [4.466, 2.476, 20.682], [10.464, 5.91, 15.439], [4.464, 5.003, 20.879], [4.36, 1.258, 15.621], [2.129, 7.447, 14.88], [3.798, 8.289, 16.916], [9.962, 6.208, 18.518], [9.7, 2.524, 22.646], [7.954, 2.474, 20.685], [2.711, 9.144, 21.155], [9.557, 8.782, 18.94], [0.959, 5.001, 20.878], [4.185, 7.365, 18.623], [6.334, 3.667, 13.648], [1.31, 2.584, 18.306], [11.02, 0.784, 17.537], [2.586, 1.093, 19.119], [6.164, 8.739, 19.032], [1.898, 5.296, 15.179], [8.263, 0.739, 17.582], [0.956, 7.726, 20.678], [7.965, 6.48, 22.27], [9.688, 4.856, 17.053], [7.966, 7.725, 20.68], [2.779, 1.861, 16.803], [7.969, 5.95, 17.167], [7.224, 8.88, 14.586], [7.283, 5.416, 13.172], [8.031, 3.54, 16.825], [3.028, 10.037, 15.361], [6.022, 0.03, 15.674], [10.363, 7.904, 14.001], [5.203, 2.85, 16.766], [6.272, 4.69, 16.951], [6.391, 5.908, 15.215]]}, "notes_on_the_results": {"known_limit": "Where our DFT code holds a lanthanide's 4f shell in the core, it uses pslibrary's PAW files with an added f projector. That projector was set by agreement with VASP, so a repeat in VASP isn't wholly independent. "}, "run_times": ["melt and quench of 2 cells with the learned potential PET-MAD, 64 runs (155 atoms): 1,913 to 5,503 s each on 4 vCPUs (AMD EPYC, Intel Xeon).", "r²SCAN relaxation in our DFT code, 128 runs (155 atoms): 96 to 713 s each on 16 vCPUs (AMD EPYC, Intel Xeon).", "HSE06 single point in our DFT code, 4 runs (155 atoms): 552 to 812 s each on 16 vCPUs (AMD EPYC)."]}